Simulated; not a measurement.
{"formula": "BaSrMgBi2", "space_group": "Cmc2_1", "property": "band gap under pressure", "method": {"name": "r²SCAN+rVV10, from cells of slightly less and more volume with the shape and atoms relaxed, at 0 K", "program": "dft", "known_error": "In our tests of r²SCAN on nine mostly stiff crystals without moments, the gap's dE/d ln V was on average 1.0 eV from the measured one and its dE/dP 7 meV per GPa, though a soft crystal's error per GPa can be many times that."}, "notes": ["The remaining notes are on the crystal's structure and ground state.", "The ground state's two gaps alone don't show whether spin–orbit coupling has inverted the bands.", "Without spin–orbit coupling, the gap in r²SCAN+rVV10 of a compound of Pb, Bi or Po can be far wider than the real one, as it is in PbTe and Bi₂Te₃.", "With spin–orbit coupling a gap in r²SCAN+rVV10 is usually too narrow, unless the bands are inverted, so it needn't be nearer the real one than the gap without."], "caution": "Some of these results are doubtful; see the notes after them.", "values": {"gap_slope_with_pressure_meV_per_GPa": -129, "gap_slope_with_log_volume_eV": 3.67, "least_direct_gap_slope_with_log_volume_eV": null, "hydrostatic_bulk_modulus_GPa": 28.6}, "structure": {"cell": {"a": 4.951, "b": 18.918, "c": 7.881}, "sites": [["Ba", "4a", 0, 0.201, 0], ["Sr", "4a", 0, 0.0228, 0.3029], ["Mg", "4a", 0, 0.4067, 0.1404], ["Bi", "4a", 0, 0.1667, 0.5471], ["Bi", "4a", 0, 0.4382, 0.5183]], "relaxed_in": "r²SCAN+rVV10", "starting_structure": "a guess, made by putting other elements into another crystal's structure, and relaxing or resizing it with learned potentials"}, "ground_state": {"method": "r²SCAN+rVV10", "program": "dft", "energy_above_hull_meV_per_atom": 0, "band_gap_eV": 0.7, "band_gap_with_spin_orbit_eV": 0.25, "magnetic_order": "none"}, "notes_on_the_results": {"notes": ["With 2% less and more volume (steps of 0.02 in ln V), and the shape and atoms relaxed, the pressure changes by +0.60 and −0.55 GPa, which is a bulk modulus of 28.6 GPa. Each 1% of volume changes a by 0.13%, b by 0.23% and c by 0.64%.", "The r²SCAN+rVV10 gap changes by −74 meV when squeezed and by +73 meV when stretched, so dE/d ln V is 3.67 eV and dE/dP is −128.5 meV per GPa.", "The least direct gap changes by −39 meV when squeezed and by −22 meV when stretched. Those make no single slope. The squeezed side alone gives a dE/d ln V of 1.97 eV and the stretched side −1.11, and neither counts as a result.", "Spin–orbit coupling more than halves the gap in r²SCAN+rVV10, so these values, which leave it out, may be far off."]}, "run_times": {"this_property": ["r²SCAN+rVV10 relaxation in a fixed cell, 8 runs (10 atoms, 135 k-points): from 9 s (1 step) to 29 s (4 steps) on 16 vCPUs (AMD EPYC), summing to 2.3 min.", "r²SCAN+rVV10 single point with band energies, 3 runs (10 atoms, bands at 18 k-points): from 19 s (60 k-points) to 22 s (80 k-points) on 4 vCPUs (Intel Xeon), summing to 61 s.", "Together these used 41 vCPU-minutes."]}}